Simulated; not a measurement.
{"formula": "Ag2HgGeSe2S2", "space_group": "C2", "property": "second-order optical susceptibility", "method": {"name": "r²SCAN perturbation theory to third order, for the electrons at low frequency with the ions held, on the structure from r²SCAN+rVV10", "program": "The DFT code, with our own scripts for the figures over directions", "known_error": "The error of these figures isn't known, since our tests against measurement counted no such run."}, "notes": ["The response has local fields but no excitons, and keeps r²SCAN's own gap, which is about 0.5 eV on its k-mesh, though a mesh can miss the band edges.", "The values leave out spin–orbit coupling.", "The remaining notes are on the crystal's structure and ground state.", "r²SCAN+rVV10 puts Cu's and Ag's filled d levels too high, so such a compound's gap is typically 0.6 to 1.1 eV too narrow, and can close."], "caution": "Some of these results are doubtful; see the notes after them.", "values": {"powder_d_pm_per_V": null, "largest_d_with_pump_and_harmonic_polarised_alike_pm_per_V": null}, "structure": {"cell": {"a": 12.978, "b": 5.687, "c": 5.764, "beta": 115.45}, "sites": [["Ag", "4c", 0.2427, 0, 0.2915], ["Hg", "2a", 0, 0.3998, 0], ["Ge", "2b", 0, 0.9313, 0.5], ["Se", "4c", 0.1313, 0.1796, 0.829], ["S", "4c", 0.1072, 0.7241, 0.3598]], "relaxed_in": "r²SCAN+rVV10", "starting_structure": "a calculated one from the Open Quantum Materials Database"}, "ground_state": {"method": "r²SCAN+rVV10", "program": "dft", "energy_above_hull_meV_per_atom": 21, "magnetic_order": "none"}, "notes_on_the_results": {"notes": ["This run failed a check, so its figures are only in these notes, as calculated, and aren't given as values. In r²SCAN+rVV10 the least direct gap is only 0.51 eV, under our limit of 0.7 eV, below which a response of third order depends strongly on the gap, and may not be converged.", "d = χ⁽²⁾/2 in pm/V, with x along a, y along b and z normal to both: d₂₂ = +171, d₂₃ = +167, d₁₆ = +108, d₁₄ = +47.3, and symmetry gives the rest.", "Kurtz and Perry's root mean square over orientations, as for a powder, is 177 pm/V. With the pump and its harmonic polarised alike, d reaches 265 pm/V, at θ = 51° from z and φ = 63° from x.", "The electrons' refractive index at low frequency is 2.910 for light polarised at θ = 77° from z and φ = 180° from x; 2.979 along b; 3.024 at θ = 13° from z and φ = 0° from x (x lies along a, and z is normal to a and b). Miller's ratio, the powder's d over the cube of the mean susceptibility of 7.83, is 0.369 pm/V. The run bounds its own numerical error at 0.89 pm/V in an entry of d.", "The remaining notes are on the crystal's structure and ground state.", "The crystal's relaxation moved far from the starting structure."]}, "run_times": {"this_property": ["r²SCAN DFPT Raman tensors and χ⁽²⁾ with their ground state (8 atoms, 4×4×4 k-mesh, 9×9×9 k-mesh for the density and further k-points of its own for the field's response): 11 min on 16 vCPUs (AMD EPYC)."]}}